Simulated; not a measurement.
{"formula": "C11H8BrN3O", "space_group": "P-1", "property": "refractive index and optical absorption", "method": {"name": "r²SCAN+rVV10 by independent particles, moved to HSE06's gap, without excitons, local fields, phonons or spin–orbit coupling", "program": "dft", "known_error": "In our tests on three crystals of molecules or rare-gas atoms the refractive index was 6 to 9% too high, partly because their relaxed cells are denser than the measured ones."}, "notes": ["Local fields, which are strong in a molecule or a molecular ion, would lower the index most along its bonds, and can halve the birefringence, though they hardly changed a carbonate's.", "The onsets rest on HSE06's gap, which is too narrow in such crystals, and leave out excitons, which lower a real edge and so take back much of that error, or reverse it. In our two tests, that gap lay 0.3 and 0.4 eV above the measured edge of absorption.", "Coordinates of k are in the reciprocal axes of the conventional cell.", "The remaining notes are on the crystal's structure and ground state.", "In a crystal of molecules, the gap in r²SCAN+rVV10 was typically 35 to 45% narrower than by G₀W₀ in our tests."], "structure": {"cell": {"a": 5.802, "b": 7.176, "c": 13.268, "alpha": 101.83, "beta": 96.92, "gamma": 110.95}, "sites": [["C", "2i", 0.0274, 0.297, 0.1391], ["C", "2i", 0.0542, 0.8106, 0.2954], ["C", "2i", 0.0674, 0.2552, 0.5435], ["C", "2i", 0.1203, 0.8072, 0.3991], ["C", "2i", 0.1893, 0.7469, 0.7306], ["C", "2i", 0.1919, 0.7313, 0.929], ["C", "2i", 0.2022, 0.7598, 0.6202], ["C", "2i", 0.1973, 0.2486, 0.7508], ["C", "2i", 0.3197, 0.3119, 0.591], ["C", "2i", 0.385, 0.3088, 0.6943], ["C", "2i", 0.4081, 0.7727, 0.7985], ["H", "2i", 0.1625, 0.2798, 0.4002], ["H", "2i", 0.2035, 0.3251, 0.1123], ["H", "2i", 0.201, 0.8626, 0.2521], ["H", "2i", 0.1908, 0.7261, 1.0101], ["H", "2i", 0.3166, 0.858, 0.4356], ["H", "2i", 0.4648, 0.3553, 0.546], ["H", "2i", 0.4188, 0.6451, 0.2699], ["H", "2i", 0.4182, 0.2025, 0.2297], ["O", "2i", 0.3999, 0.7857, 0.5892], ["N", "2i", 0.0176, 0.2602, 0.4385], ["N", "2i", 0.0292, 0.2889, 0.2386], ["N", "2i", 0.41, 0.7655, 0.8981], ["Br", "2i", 0.2926, 0.2462, 0.8925]], "relaxed_in": "r²SCAN+rVV10", "starting_structure": "a measured one from the Crystallography Open Database"}, "values": {"refractive_index_at_long_wavelengths": 1.88, "electronic_permittivity": 3.54, "refractive_index_at_589_nm": 1.96, "refractive_index_at_589_nm_by_polarisation": {"at 20° from b": 1.56, "at 19° from a": 1.97, "at 21° from c": 2.28}, "birefringence_at_long_wavelengths": 0.6, "birefringence_at_589_nm": 0.721, "abbe_number": 13, "onset_of_direct_absorption_at_1_per_μm_eV": 3.17, "onset_above_band_gap_eV": 0.07, "onset_of_direct_absorption_at_10_per_μm_eV": 3.42, "direct_absorption_at_589_nm_per_μm": 0, "efficiency_of_an_ideal_solar_cell_0.5_μm_thick_by_direct_absorption_percent": 2.9}, "ground_state": {"method": "r²SCAN+rVV10", "program": "dft", "energy_above_hull_meV_per_atom": 286, "magnetic_order": "none"}, "notes_on_the_results": {"notes": ["Every transition is moved up by 0.77 eV, which makes the least direct gap 3.17 eV, as in HSE06. The band gap in HSE06 is 3.10 eV, and without phonons nothing is absorbed between the two.", "The transition across r²SCAN+rVV10's least direct gap, at a point near k = (0.13, −0.48, 0.2), is weak: its Kane energy 2|p|²/m is 0.07 eV, as a mean over polarisations. The first transition at that point whose mean Kane energy is 1 eV or more lies 1.66 eV higher.", "Some polarisation reaches 1 per μm at 3.17 eV, and at 3.99 eV all of them do, a spread of 0.82 eV. The first polarisation lies at 23° from c and the last at 29° from a, 77° apart.", "Up to 10 eV, the mean ε₂, smoothed by 0.1 eV, has 6 peaks, of which the lowest in energy and the most prominent are 1.7 at 3.5 eV, 4.0 at 5.1 eV, 3.4 at 6.4 eV and 3.0 at 9.7 eV.", "Sunlight (AM1.5G) offers 1.4 mA/cm² above the band gap of 3.10 eV, of which a film 500 nm thick on a mirror, with no reflection at its front, absorbs 1.1 by direct transitions. With only the radiative loss of a perfect absorber with that gap, a film's efficiency would be 2.9%."]}, "run_times": {"this_property": ["HSE06 single point with band energies (48 atoms, 24 k-points, bands at 5 k-points): 35 s on 32 vCPUs (Intel Xeon).", "r²SCAN+rVV10 single point with independent-particle optics (48 atoms, 40 k-points, 20-point k-mesh for the optics, 198 bands, k·p interpolation between the k-points): 30 s on 16 vCPUs (AMD EPYC).", "r²SCAN+rVV10 single point with independent-particle optics (48 atoms, 40 k-points, 1 k-point for the optics, 63 empty bands): 25 s on 16 vCPUs (AMD EPYC).", "Together these used 33 vCPU-minutes."]}}